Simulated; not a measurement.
{"formula": "K2HfF6", "space_group": "C2/c", "property": "electric field gradients and quadrupole couplings", "method": {"name": "r²SCAN", "program": "dft", "known_error": "In our tests on 74 crystals, 83 quadrupole couplings of various elements lay typically 10% from the measured ones, and within 25% four times in five, though small ones can be far off."}, "notes": ["The gradients are for atoms at rest. Vzz is the tensor's principal value of largest size. A coupling is the size of eQVzz/h, for the isotope's tabulated quadrupole moment Q (Stone, IAEA, INDC(NDS)-0833, 2021). A site's number counts its element's sites in the structure's order.", "Spin–orbit coupling is left out, which can move the gradients at and beside Hf. In our tests it moved some heavy elements' by next to nothing, and Bi's in Bi₂Se₃ by over half.", "The remaining notes are on the crystal's structure and ground state.", "The gap of a halide in r²SCAN is typically 25 to 35% too narrow, by our tests."], "caution": "Some of these results are doubtful; see the notes after them.", "values": {"sites": {"K": {"Vzz_1e21_V_per_m2": -1.21, "asymmetry": 0.09, "Vzz_axis": "at 23° to its shortest bond (to F)", "isotope": "39K", "quadrupole_coupling_size_MHz": 1.77, "highest_NQR_line_MHz": 0.885}, "Hf": {"Vzz_1e21_V_per_m2": 23.6, "asymmetry": 0.92, "isotope": "177Hf", "quadrupole_coupling_size_MHz": 1926, "highest_NQR_line_MHz": 375}, "F1": {"Vzz_1e21_V_per_m2": 5.7, "asymmetry": 0.78}, "F2": {"Vzz_1e21_V_per_m2": 5.5, "asymmetry": 0.46}, "F3": {"Vzz_1e21_V_per_m2": 4.85, "asymmetry": 0.8}}}, "structure": {"cell": {"a": 6.552, "b": 11.387, "c": 6.87, "beta": 90.95}, "sites": [["K", "8f", 0.021, 0.1561, 0.0024], ["Hf", "4e", 0, 0.4516, 0.25], ["F", "8f", 0.0337, 0.4011, 0.954], ["F", "8f", 0.1899, 0.3062, 0.2766], ["F", "8f", 0.2095, 0.0132, 0.2801]], "relaxed_in": "r²SCAN", "starting_structure": "a calculated one from the Materials Project"}, "ground_state": {"method": "r²SCAN", "program": "dft", "energy_above_hull_meV_per_atom": 0, "magnetic_order": "none"}, "notes_on_the_results": {"notes": ["Among the atoms of K, Vzz lies along 2 different directions.", "Where the asymmetry is near 1, Vzz's sign and axis say little."]}, "run_times": {"this_property": ["r²SCAN single point with electric field gradients (18 atoms, 144 k-points): 10 s on 16 vCPUs (AMD EPYC)."]}}